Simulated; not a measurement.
{"formula": "Ag3PSe4", "space_group": "Pmn2_1", "property": "point defect", "of": {"defect": "interstitial H"}, "method": {"name": "r²SCAN supercell at one k-point, searched from several starting structures in PBEsol, corrected for its size, and set against HSE06's band edges", "program": "VASP 6.6.1, with our DFT code for the band edges and the permittivity, and pydefect 0.10.1 for the correction", "known_error": "This sort of defect wasn't checked systematically, but donors' levels deeper than 0.1 eV were 0.4 eV from measured ones on average, and anion vacancies' 0.6 eV; formation energies were 0.5 eV off for Schottky and Frenkel pairs, nearly all in halides, and a like calculation of neutral oxygen vacancies was 0.8 eV off."}, "notes": ["Charges from +1 to −3 were calculated, in a supercell of 48 atoms whose images lie 9.9 Å apart. There, at one mean-value k-point, away from Γ, VASP relaxed 17 defect structures with PBEsol, and then, with r²SCAN, the best at each charge that the defect held. A relaxation stops, often at its first step in the second functional, once it is predicted to gain under 4 meV more in the first or 8 meV in the second, and that gain is counted. One that runs out of steps may have up to 50 meV left. The size correction (after Kumagai and Oba) uses a static permittivity of 10.7 to 11.8 by axis.", "Only its likeliest places were calculated, so a lower one may have been missed. Only the nearest neighbours are listed, so longer bonds may be left out.", "The remaining notes are on the crystal's structure and ground state.", "r²SCAN puts Cu's and Ag's filled d levels too high, so such a compound's gap is typically 0.6 to 1.1 eV too narrow, and can close."], "caution": "Some of these results are doubtful; see the notes after them.", "structure": {"cell": {"a": 7.959, "b": 7.343, "c": 6.674}, "sites": [["Ag", "2a", 0, 0.1622, 0], ["Ag", "4b", 0.2045, 0.2793, 0.3778], ["P", "2a", 0, 0.7984, 0.4077], ["Se", "2a", 0, 0.0645, 0.5694], ["Se", "2a", 0, 0.8105, 0.0744], ["Se", "4b", 0.2252, 0.6372, 0.5032]], "relaxed_in": "r²SCAN", "starting_structure": "a calculated one from the Materials Project"}, "values": {"stable_charges": null, "transition_levels": null, "formation_energy_with_fermi_level_at_valence_band_top_eV": null, "formation_energy_with_fermi_level_in_mid_gap_eV": null}, "ground_state": {"method": "r²SCAN", "program": "our DFT code", "energy_above_hull_meV_per_atom": 2, "magnetic_order": "none"}, "notes_on_the_results": {"notes": ["The band edges are HSE06's, by our DFT code, 1.4 eV apart. Aligned by the mean electrostatic potential, HSE06's valence-band top lies 0.38 eV below r²SCAN's, and its conduction-band bottom 0.21 eV above r²SCAN's, whose gap is 0.82 eV with the supercell's settings. Unless it is said below, a deep level stays put while those edges move, so its depth changes by that edge's shift.", "The defect's levels aren't settled, since at a charge of −2 and −3 the whole cell rearranged. Started from the same rearrangement, the perfect supercell gains nothing that matters in PBEsol, so the rearrangement is the defect's own, and reaches too far for this cell.", "The study goes on without counting those runs of the defect, so none of the numbers below is settled. That leaves no calculated state at a charge of −2 and −3, though one there may be stable. It may lie far lower, so any formation energy below may be far too high, and any charge beyond those that were calculated is a guess. As the Fermi level rises through the gap, the defect's charge goes from +1 to −1. (+1/−1) lies 0.83 eV above the valence-band top and 0.58 eV below the conduction-band bottom. It takes more than one electron at once (negative U), and there the charge 0 lies 0.27 eV higher. A missing state could only deepen the donor level.", "At a charge of +1, it has 1 Se at 1.47 Å, and one Ag atom has moved 1.3 Å away from it. At a charge of −1, it has 1 P at 1.44 Å.", "Formation energy, not settled: 1.53 eV with the Fermi level in mid-gap (0.82 eV at the valence-band top and 1.07 eV at the conduction-band bottom), under the conditions of growth that favour the defect most, with a chemical potential, counted from the element at 0 K, of −0.71 eV for H, in equilibrium with H₂ gas at 1000 K and 1 bar. From H₂ gas at 1000 K and 1 bar, whatever else that would form, H⁺ costs 0.82 eV with the Fermi level at the valence-band top.", "At a charge of 0 the defect can capture an electron from the conduction-band bottom, which frees 0.84 eV. Its luminescence isn't settled, since its levels aren't, so these numbers are only for information. The atoms then rearrange, by 20.9 amu^½ Å in mass-weighted distance, and give 1.00 eV to phonons, which is more than that, so it gives off no light. Of that relaxation, 0.06 eV is the correction for the cell's size, mostly for the ions' polarisation beyond it. The motion and its forces are only those within the cell. An atom moves by 1.5 Å or more, so that distance is too long if a like site lies nearer. By the forces that set off that motion, the phonons' mean energy is 17 meV, and so the Huang–Rhys factor is 60. The two states' parabolas cross 0.01 eV up, which is the classical barrier to capture without light. Any error in HSE06's gap passes into these energies. This capture is at the level (0/−1), 0.56 eV above the valence-band top and 0.84 eV below the conduction-band bottom. That isn't among the levels above, since the state at a charge of 0 misses being stable by 0.27 eV where it comes nearest. In that state, with one unpaired electron and 68% of the atoms' spin on two Se and one P, it has 1 Se at 1.47 Å, and one Ag atom has moved 1.2 Å away from it.", "At a charge of −1 and −3 at least one starting structure didn't settle, or rearranged the whole cell, and is left out.", "These further numbers aren't settled. States at a charge of −2 and −3 aren't counted, since the whole cell rearranged. If they are counted, then by r²SCAN's own states, at +1, 0, −1, −2 and −3, the uncounted state at a charge of −2 misses being stable by 0.42 eV, and the uncounted state at a charge of −3 misses being stable by 0.27 eV. At a charge of 0 the search for a trapped electron found one that is bound by 0.36 eV, but only 24% of it lies on its leading atom. The distortion that traps the electron costs 0.50 eV, so that its light would peak at 0.55 eV.", "The remaining notes are on the crystal's structure and ground state.", "The crystal's relaxation moved far from the starting structure."]}, "run_times": {"this_property": ["Our DFT code, r²SCAN single point (16 atoms, 36 k-points): 24 s on 4 vCPUs (AMD EPYC).", "Our DFT code, HSE06 single point with band energies (16 atoms, 54 k-points, bands at 1 k-point): 6.0 min on 16 vCPUs (Intel Xeon).", "Our DFT code, r²SCAN single point with band energies (16 atoms, 54 k-points, bands at 4 k-points): 28 s on 4 vCPUs (AMD EPYC).", "Our DFT code, r²SCAN DFPT Γ-point phonons, permittivity and Born charges with their ground state (16 atoms, 72 k-points, 252-point k-mesh for the density and further k-points of its own for the field's response): 6.7 min on 16 vCPUs (Intel Xeon).", "pydefect, finite-size charge corrections, 24 runs: 2 to 4 s each on 4 vCPUs, summing to 64 s.", "Its runs, timed or not, include those on the perfect crystal, and any on an element, but not those behind its hull of competing phases."]}}